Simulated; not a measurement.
{"formula": "GeSeS", "space_group": "Pmm2", "property": "a calculation that gave no result", "of": {"calculation": "the electrons' response", "settings": {"functional": "hse06"}}, "method": {"name": "the electrons' response in HSE06, for the crystal as relaxed in r²SCAN+rVV10", "program": "dft"}, "caution": "The crystal's structure or ground state is in some doubt; see the notes after the results.", "structure": {"cell": {"a": 3.516, "b": 3.622, "c": 5.722}, "sites": [["Ge", "1a", 0, 0, 0], ["Se", "1b", 0, 0.5, 0.265], ["S", "1c", 0.5, 0, 0.7539]], "relaxed_in": "r²SCAN+rVV10", "starting_structure": "a calculated one from the Alexandria database"}, "ground_state": {"method": "r²SCAN+rVV10", "program": "dft", "energy_above_hull_meV_per_atom": 50, "magnetic_order": "none"}, "notes_on_the_results": {"notes": ["The hybrid's run starts from a semilocal one with whole bands filled, and that did not reach self-consistency, as can happen where it has no gap.", "The remaining notes are on the crystal's structure and ground state.", "The crystal's relaxation began in space group P1 with 3 atoms in the primitive cell, and ended within 0.03 Å of the higher symmetry of space group Pmm2.", "In r²SCAN+rVV10, a gap as narrow as this crystal's is often half the real one, or less."]}, "run_times": {"this_calculation": ["HSE06 single point (3 atoms, 96 k-points): 10 s on 16 vCPUs (AMD EPYC).", "HSE06 DFPT permittivity and Born charges with their ground state, with its SCF unconverged, 2 runs (3 atoms, 96 k-points): 9 to 15 s each on 16 vCPUs (AMD EPYC).", "Together these used 9.1 vCPU-minutes."]}}